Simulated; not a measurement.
{"formula": "NaBa4CuO4(CO3)2", "space_group": "I-42m", "property": "infrared spectrum", "method": {"name": "r²SCAN, from the harmonic vibrations at Γ and the Born charges", "program": "dft", "known_error": "In our tests of r²SCAN on 200 measured infrared and Raman lines of 41 crystals, half of the frequencies were within 1.6% and nine in ten within 7%, soft ones worst, but no intensity was compared with a measurement."}, "notes": ["By symmetry, the optical modes are 7A1 + 3B1, seen in Raman spectra alone; 8B2 + 15E, seen in both Raman and infrared spectra; and 3A2, seen in neither.", "Only a few kinds of bond are examined in naming a mode's motion, so it may also stretch others.", "The lines are at their harmonic, transverse frequencies. Stability away from Γ wasn't calculated. Intensities are areas, averaged over directions and for a mole of the formula as it's written. A relative one has the largest as 100, and is null where symmetry forbids the line. Brackets give the direction of the field that is absorbed. Only the main shares of the kinetic energy are given.", "The remaining notes are on the crystal's structure and ground state.", "In our tests on oxides and fluorides of Cu or Ag that is beyond divalent, the gap in r²SCAN was typically 45 to 65% narrower than HSE06's, which may itself be too wide."], "caution": "Some of these results are doubtful; see the notes after them.", "structure": {"cell": {"a": 5.826, "c": 15.427}, "sites": [["Na", "2a", 0, 0, 0], ["Ba", "8h", 0, 0.5, 0.1173], ["Cu", "2b", 0, 0, 0.5], ["C", "4e", 0, 0, 0.2322], ["O", "4e", 0, 0, 0.148], ["O", "8i", 0.1367, 0.1367, 0.2722], ["O", "8i", 0.2229, 0.2229, 0.5024]], "relaxed_in": "r²SCAN", "starting_structure": "a calculated one from the Materials Project"}, "values": {"infrared_active_lines": 23, "strongest_line_cm-1": 1418, "its_intensity_km_per_mol": 3069, "total_intensity_km_per_mol": 10674, "highest_polar_longitudinal_frequency_cm-1": 1482, "lines": [{"frequency_cm-1": 41, "symmetry": "E (⊥ c)", "relative_intensity": 2, "raman_active": true, "kinetic_energy": "O 82%", "motion": "turns CO₃ groups"}, {"frequency_cm-1": 75, "symmetry": "E (⊥ c)", "relative_intensity": 0, "raman_active": true, "kinetic_energy": "Ba 92%"}, {"frequency_cm-1": 91, "symmetry": "A2", "relative_intensity": null, "raman_active": false, "kinetic_energy": "Ba 99%"}, {"frequency_cm-1": 102, "symmetry": "B1", "relative_intensity": null, "raman_active": true, "kinetic_energy": "Ba 84%, O 16%"}, {"frequency_cm-1": 108, "symmetry": "E (⊥ c)", "relative_intensity": 0, "raman_active": true, "kinetic_energy": "Ba 90%"}, {"frequency_cm-1": 113, "symmetry": "E (⊥ c)", "relative_intensity": 0, "raman_active": true, "kinetic_energy": "Ba 94%"}, {"frequency_cm-1": 134, "symmetry": "B2 (∥ c)", "relative_intensity": 19, "raman_active": true, "kinetic_energy": "O 45%, Ba 31%"}, {"frequency_cm-1": 154, "symmetry": "E (⊥ c)", "relative_intensity": 18, "raman_active": true, "kinetic_energy": "O 75%", "motion": "shifts CO₃ groups"}, {"frequency_cm-1": 157, "symmetry": "E (⊥ c)", "relative_intensity": 19, "raman_active": true, "kinetic_energy": "O 35%, Cu 35%, Ba 21%"}, {"frequency_cm-1": 158, "symmetry": "A1", "relative_intensity": null, "raman_active": true, "kinetic_energy": "Ba 59%, O 33%"}, {"frequency_cm-1": 159, "symmetry": "B1", "relative_intensity": null, "raman_active": true, "kinetic_energy": "O 84%, Ba 16%", "motion": "turns CO₃ groups"}, {"frequency_cm-1": 169, "symmetry": "A1", "relative_intensity": null, "raman_active": true, "kinetic_energy": "O 51%, Ba 40%", "motion": "shifts CO₃ groups"}, {"frequency_cm-1": 170, "symmetry": "E (⊥ c)", "relative_intensity": 2, "raman_active": true, "kinetic_energy": "O 84%"}, {"frequency_cm-1": 185, "symmetry": "E (⊥ c)", "relative_intensity": 0, "raman_active": true, "kinetic_energy": "O 88%"}, {"frequency_cm-1": 192, "symmetry": "B2 (∥ c)", "relative_intensity": 0, "raman_active": true, "kinetic_energy": "Cu 67%, O 25%"}, {"frequency_cm-1": 200, "symmetry": "A2", "relative_intensity": null, "raman_active": false, "kinetic_energy": "O 100%"}, {"frequency_cm-1": 213, "symmetry": "E (⊥ c)", "relative_intensity": 0, "raman_active": true, "kinetic_energy": "O 98%"}, {"frequency_cm-1": 229, "symmetry": "A1", "relative_intensity": null, "raman_active": true, "kinetic_energy": "O 98%"}, {"frequency_cm-1": 242, "symmetry": "A2", "relative_intensity": null, "raman_active": false, "kinetic_energy": "O 99%", "motion": "turns CO₃ groups"}, {"frequency_cm-1": 255, "symmetry": "B2 (∥ c)", "relative_intensity": 5, "raman_active": true, "kinetic_energy": "Na 90%"}, {"frequency_cm-1": 266, "symmetry": "E (⊥ c)", "relative_intensity": 12, "raman_active": true, "kinetic_energy": "Na 85%"}, {"frequency_cm-1": 374, "symmetry": "B2 (∥ c)", "relative_intensity": 19, "raman_active": true, "kinetic_energy": "O 82%, Cu 16%"}, {"frequency_cm-1": 402, "symmetry": "E (⊥ c)", "relative_intensity": 11, "raman_active": true, "kinetic_energy": "O 82%, Cu 17%"}, {"frequency_cm-1": 457, "symmetry": "B1", "relative_intensity": null, "raman_active": true, "kinetic_energy": "O 100%"}, {"frequency_cm-1": 512, "symmetry": "B2 (∥ c)", "relative_intensity": 0, "raman_active": true, "kinetic_energy": "O 100%", "motion": "stretches Cu–O"}, {"frequency_cm-1": 606, "symmetry": "E (⊥ c)", "relative_intensity": 36, "raman_active": true, "kinetic_energy": "O 72%, Cu 28%", "motion": "stretches Cu–O"}, {"frequency_cm-1": 618, "symmetry": "A1", "relative_intensity": null, "raman_active": true, "kinetic_energy": "O 100%", "motion": "stretches Cu–O"}, {"frequency_cm-1": 674, "symmetry": "A1", "relative_intensity": null, "raman_active": true, "kinetic_energy": "O 91%", "motion": "bends CO₃ groups"}, {"frequency_cm-1": 677, "symmetry": "B2 (∥ c)", "relative_intensity": 0, "raman_active": true, "kinetic_energy": "O 91%", "motion": "bends CO₃ groups"}, {"frequency_cm-1": 695, "symmetry": "E (⊥ c)", "relative_intensity": 0, "raman_active": true, "kinetic_energy": "O 92%", "motion": "bends CO₃ groups"}, {"frequency_cm-1": 861, "symmetry": "E (⊥ c)", "relative_intensity": 7, "raman_active": true, "kinetic_energy": "C 80%, O 20%", "motion": "bends CO₃ groups"}, {"frequency_cm-1": 1080, "symmetry": "B2 (∥ c)", "relative_intensity": 0, "raman_active": true, "kinetic_energy": "O 100%", "motion": "stretches C–O symmetrically"}, {"frequency_cm-1": 1080, "symmetry": "A1", "relative_intensity": null, "raman_active": true, "kinetic_energy": "O 100%", "motion": "stretches C–O symmetrically"}, {"frequency_cm-1": 1410, "symmetry": "A1", "relative_intensity": null, "raman_active": true, "kinetic_energy": "C 73%, O 27%", "motion": "stretches C–O antisymmetrically"}, {"frequency_cm-1": 1418, "symmetry": "B2 (∥ c)", "relative_intensity": 100, "raman_active": true, "kinetic_energy": "C 72%, O 28%", "motion": "stretches C–O antisymmetrically"}, {"frequency_cm-1": 1448, "symmetry": "E (⊥ c)", "relative_intensity": 96, "raman_active": true, "kinetic_energy": "C 73%, O 27%", "motion": "stretches C–O antisymmetrically"}]}, "ground_state": {"method": "r²SCAN", "program": "dft", "energy_above_hull_meV_per_atom": 0, "magnetic_order": "none"}, "notes_on_the_results": {"notes": ["The second strongest line, at 1448 cm⁻¹, is 96% as strong as the strongest, so a small error could make them change places.", "The Born charges, as means over directions and each element's atoms, are 1.26 for Na, 2.68 for Ba, 1.09 for Cu, 2.28 for C and −1.76 for O. A line's dipole needn't follow from the mean Born charges, since their principal values run from 0.05 to 1.61 for Cu, from 0.29 to 3.31 for C and from −2.72 to −1.12 for O."]}, "run_times": {"this_property": ["r²SCAN DFPT Γ-point phonons, permittivity and Born charges with their ground state (18 atoms, 75 k-points, further k-points of its own for the field's response): 71 s on 16 vCPUs (Intel Xeon)."]}}